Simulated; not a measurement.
{"formula": "ScHfFeIr", "space_group": "F-43m", "property": "optical response and colour of a metal", "method": {"name": "r²SCAN", "program": "dft", "known_error": "In our tests on 21 metals, its reflectance near 633 nm missed the measured one by 4 percentage points in the median, but by 19 to 28 in copper, TiN and AuAl₂, and in an earlier test by 38 in VN."}, "notes": ["The spectrum is that of independent particles, without local fields or spin–orbit coupling. The free electrons' damping isn't calculated, but taken as 0.1 eV. The transitions between bands are smeared by 0.1 eV, and their lifetimes, which would smooth peaks and dips, are left out.", "A reflectance is a flat surface's at normal incidence, and the colour is that of its mirror reflection in daylight. They and ε are means over polarisations. The film is free-standing and has that mean ε, and the sunlight is AM1.5G. The sphere is far smaller than the wavelength, and a value for a range is a mean over photon energy. The dip is the lowest clear local minimum from 390 to 750 nm, and its place is only rough.", "These are the figures of the magnetic order that is given, and can change much with that order. The plasma energy and colour can be far off if the moments are false. Its magnetic order, with its orbitals, has less symmetry than the structure, and so adds to any difference between polarisations. Domains, or warmth, would average that part out.", "The lowest plasmon is taken as the first energy at which ε₁ rises through zero with an ε₂ under 2, or under 5 if that zero is sharp. The strongest peak of energy loss can lie far higher. Over 8 eV ε₁ often grazes zero, so the plasmon can be many eV wide, and another zero could have counted. Its energy hasn't been tested against measurement.", "The remaining notes are on the crystal's structure and ground state.", "r²SCAN puts the magnetic metals Cr, Fe and Co too low in energy beside many of their compounds, so one that has been made can seem unstable, most of all where that element is among its competing phases.", "r²SCAN can give a metal moments that are too large, or that the real one lacks, and can choose the wrong order."], "caution": "The crystal's structure or ground state is in some doubt; see the notes after the results.", "values": {"unscreened_plasma_energy_of_free_electrons_eV": 3.71, "polarisation_of_plasmon_and_onset": "in the direction in which the crystal conducts best", "lowest_plasmon_eV": 13.32, "interband_onset_eV": null, "reflectance_percent": {"450 nm": 48, "550 nm": 47, "633 nm": 46, "650 nm": 46}, "permittivity_at_633_nm": {"ε1": 8.5, "ε2": 17}, "dip_in_reflectance": {"wavelength_nm": 660, "reflectance_percent": 46}, "interband_ε2": {"0.5 eV": 41, "0.75 eV": 45, "1 eV": 32, "1.25 eV": 21, "1.5 eV": 18, "2 eV": 18, "3 eV": 17, "5 eV": 11}, "colour_CIELAB": {"L*": 75, "a*": -1, "b*": 0, "C*": 1}, "sunlight_absorbed_by_an_opaque_piece_percent": 47, "daylight_through_a_10_nm_film_percent": 24, "width_of_hyperbolic_range_eV": null, "absorption_of_a_small_sphere_in_water_um2_per_um3": {"400 to 700 nm": 11, "700 to 1350 nm": 6.1}, "mean_interband_ε2_from_800_to_2500_nm": 31}, "structure": {"cell": {"a": 6.383}, "sites": [["Sc", "4a", 0, 0, 0], ["Hf", "4b", 0.5, 0.5, 0.5], ["Fe", "4c", 0.25, 0.25, 0.25], ["Ir", "4d", 0.75, 0.75, 0.75]], "relaxed_in": "r²SCAN", "starting_structure": "a calculated one from the Alexandria database"}, "ground_state": {"method": "r²SCAN", "program": "dft", "energy_above_hull_meV_per_atom": 86, "magnetic_order": "antiferromagnetic"}, "notes_on_the_results": {"notes": ["The free electrons' plasma energy is 3.71 eV (3.9 along a, 3.9 along b and 3.3 along c). The plasmon is given for light polarised in the direction in which the crystal conducts best. That polarisation's ε₁ first rises through zero at 1.25 eV, but with an ε₂ of 21 that is too damped to count as a plasmon. The lowest zero that is sharp, or has little loss, is the plasmon at 13.32 eV.", "Up to 8 eV, the mean ε₂ of the transitions between bands has a local peak of 14 at 5.5 eV. For light polarised in the direction in which the crystal conducts best, the ε₂ of the transitions between bands is already over 1 at 0.3 eV, the lowest energy that is looked at, so no onset is given. A clear window, in which it stays under 1 just above the plasmon, is looked for only where the plasmon lies under 5 eV.", "Between 0.5 and 5 eV, a small sphere of it in water absorbs with its most prominent peak at 4.68 eV, where its cross-section for each volume is 43 μm² per μm³ and ε is 0.48 + 9.8i for the polarisation that absorbs most. The sphere's plasmon needs ε₁ near −3.5 and a small ε₂.", "From 0.53 eV to 0.90 eV, ε₁ is negative for one polarisation and positive for another, and that is the widest of several such stretches. But to count as hyperbolic it has to be larger in size than ε₂ in both, and no such range is 0.05 eV wide. Within that stretch it comes nearest at 0.61 eV, where ε is −9.6 + 49i along a and 10 + 52i along c.", "The order of its spins splits polarisations that the structure makes alike, so its contrast between polarisations and any hyperbolic range may owe something to that order, and aren't given as values.", "The remaining notes are on the crystal's structure and ground state.", "In its magnetic order, a distortion strains the crystal by up to 0.5%, which is averaged out in the structure that is given."]}, "run_times": {"this_property": ["r²SCAN single point with independent-particle optics (8 atoms, 640 k-points, 320-point k-mesh for the optics, 151 bands, k·p interpolation between the k-points, spin-polarised): 3.9 min on 4 vCPUs (AMD EPYC)."]}}